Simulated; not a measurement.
{"formula": "CrRh2Se4", "space_group": "C2/m", "property": "altermagnetism and spin splitting", "method": {"name": "r²SCAN", "program": "dft", "known_error": "Its classing of a given order agreed with a second analysis for all 137 antiferromagnets in our tests, so it is as sure as the calculated order and structure."}, "notes": ["The remaining notes are on the crystal's structure and ground state.", "Without a U, r²SCAN can turn an insulating sulfide or selenide with moments into a metal, as r²SCAN did GaV₄S₈ in our tests, though most such metals had no gap in HSE06 either.", "r²SCAN can give a metal moments that are too large, or that the real one lacks, and can choose the wrong order."], "values": {"is_altermagnet": false, "largest_spin_moment_within_a_sphere_μB": 3.29}, "structure": {"cell": {"a": 12.885, "b": 3.685, "c": 6.503, "beta": 119.03}, "sites": [["Cr", "2a", 0, 0, 0], ["Rh", "4i", 0.2582, 0, 0.2723], ["Se", "4i", 0.1315, 0, 0.4614], ["Se", "4i", 0.3672, 0, 0.0299]], "relaxed_in": "r²SCAN", "starting_structure": "a calculated one from the Materials Project"}, "ground_state": {"method": "r²SCAN", "program": "dft", "energy_above_hull_meV_per_atom": 42, "magnetic_order": "antiferromagnetic"}, "notes_on_the_results": {"notes": ["In the calculated order, spins are parallel out to 3.68 Å, and opposed in all of the Cr–Cr pairs at 6.50 Å and in all at 6.70 Å. The real crystal's pattern can be another.", "It isn't an altermagnet, since a translation takes one spin's atoms to the other's, which makes the two spins' bands the same at every k-point. None of the orders that were searched is one."]}}